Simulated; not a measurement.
{"formula": "SrSO3", "space_group": "P2_1/m", "property": "lattice thermal conductivity", "of": {"temperature_K": 600}, "method": {"name": "the phonons' Boltzmann equation with three-phonon, four-phonon and isotope scattering, and wave-like tunnelling between branches, on forces from r²SCAN", "program": "The DFT code, and phono3py 4.13, with our own scripts for the force constants, the four-phonon rates and the isotopes' scattering", "known_error": "In our test of r²SCAN near 300 K on 7 crystals with such strongly damped phonons, it was typically a factor of 1.4 from the measured value, and mostly too low. Our first tests had four-phonon rates from the quartic constants alone. With this record's method, on r²SCAN's or r²SCAN+rVV10's forces from the DFT code, 68 crystals' conductivities near 300 K lay a median of 12% above their measured values, and missed them by a factor of 1.3 on average. Most of those have no molecular ion."}, "notes": ["The crystal is taken as perfectly ordered, and any mixing of its elements on one kind of site, as in a solid solution, would usually lower the conductivity, and greatly if their masses differ widely.", "The conductivity is a mean over directions, for the perfect lattice as it is at 0 K, whether or not that survives to this temperature.", "The force constants were fitted to the forces in 142 randomly displaced supercells, with Born charges found by perturbation theory with r²SCAN.", "The strongest bonds set the cubic forces' share, which says little of a loosely held atom.", "The carriers' medians are weighted by the heat that each mode carries, and that of the free path needn't be the product of the other two. These medians follow whichever modes still carry the heat, so more scattering can raise them.", "Branches are counted from the lowest at each wavevector.", "The phonons' mesh has 891 wavevectors, and a listed mode's share of the heat is that of all its equivalent wavevectors together. The modes nearest Γ also stand for the longer waves that the mesh misses, so their shares, and those of the lowest frequencies, depend on the mesh. The four-phonon rates are sampled at random, so the lifetime and share of a mode that is scattered mostly that way can be far off.", "Tunnelling between branches is in the conductivity, and is left out of the shares of the heat and of the medians.", "An element's sites are numbered in the order in which the structure lists them.", "Wavevectors q are in the reciprocal axes of the conventional cell.", "The remaining notes are on the crystal's structure and ground state.", "The gap in r²SCAN is typically 20 to 30% too narrow, by our tests."], "caution": "Some of these results are doubtful; see the notes after them.", "values": {"conductivity_W_per_m_K": 1.5, "conductivity_by_axis_W_per_m_K": {"a": 1.7, "b": 1.4, "c": 1.2}, "principal_conductivities_W_per_m_K": [1.1, 1.4, 1.9], "isotopically_pure_conductivity_W_per_m_K": 1.5, "conductivity_in_100_nm_grains_W_per_m_K": 1.3, "conductivity_by_axis_within_one_100_nm_grain_W_per_m_K": {"a": 1.5, "b": 1.3, "c": 1.1}, "frequency_below_which_heat_is_carried_in_100_nm_grains_cm-1": {"50%": 79, "90%": 216}, "percent_of_heat_by_the_lowest_three_branches_in_100_nm_grains": 64, "lattice_thermal_diffusivity_mm2_per_s": 0.55, "isochoric_heat_capacity_MJ_per_m3_K": 2.63, "heat_carriers": {"median_free_path_nm": 4.1, "median_speed_km_per_s": 2.7, "median_lifetime_ps": 1.4, "percent_of_heat_capacity_that_carries_half_the_heat": 1.6}, "frequency_below_which_heat_is_carried_cm-1": {"50%": 74, "90%": 206}, "percent_of_heat_by_frequency_cm-1": {"0 to 100": 67, "100 to 200": 22, "200 to 300": 3, "300 to 400": 0, "400 to 500": 0, "500 to 600": 1, "600 to 700": 1, "700 to 800": 0, "800 to 900": 0, "900 to 1000": 5}, "percent_of_heat_by_branch": {"1": 22, "2": 22, "3": 23, "4": 5, "5": 4, "6": 2, "7 to 30": 22}, "modes_that_carry_the_most_heat": [{"branch": 3, "at": "q = (1/11, 0, 0)", "equivalent_wavevectors": 2, "frequency_cm-1": 43, "speed_km_per_s": 5.9, "lifetime_ps": 8.0, "percent_of_heat": 3.1}, {"branch": 3, "at": "q = (0, 0, 1/9)", "equivalent_wavevectors": 2, "frequency_cm-1": 33, "speed_km_per_s": 5.5, "lifetime_ps": 7.5, "percent_of_heat": 2.0}, {"branch": 3, "at": "q = (1/11, 0, −1/9)", "equivalent_wavevectors": 2, "frequency_cm-1": 40, "speed_km_per_s": 5.2, "lifetime_ps": 7.2, "percent_of_heat": 2.0}, {"branch": 2, "at": "q = (0, 0, 1/9)", "equivalent_wavevectors": 2, "frequency_cm-1": 17, "speed_km_per_s": 2.7, "lifetime_ps": 25, "percent_of_heat": 1.6}, {"branch": 3, "at": "q = (0, 1/9, 1/9)", "equivalent_wavevectors": 4, "frequency_cm-1": 47, "speed_km_per_s": 5.1, "lifetime_ps": 3.2, "percent_of_heat": 1.5}, {"branch": 1, "at": "q = (1/11, 0, 0)", "equivalent_wavevectors": 2, "frequency_cm-1": 22, "speed_km_per_s": 3.3, "lifetime_ps": 11, "percent_of_heat": 1.4}, {"branch": 3, "at": "q = (0, 1/9, 0)", "equivalent_wavevectors": 2, "frequency_cm-1": 39, "speed_km_per_s": 5.4, "lifetime_ps": 3.7, "percent_of_heat": 1.2}, {"branch": 1, "at": "q = (1/11, 1/9, −1/9)", "equivalent_wavevectors": 4, "frequency_cm-1": 29, "speed_km_per_s": 2.8, "lifetime_ps": 8.4, "percent_of_heat": 1.2}], "heat_capacity_weighted_anharmonic_linewidth_percent_of_frequency": 4.9, "that_linewidth_without_four_phonon_scattering_percent": 2.7, "cubic_forces_at_classical_thermal_displacements_percent_of_harmonic": 20, "four_phonon_percent_of_heat_carrying_phonons_scattering": 24, "tunnelling_percent_of_conductivity": 21}, "structure": {"cell": {"a": 4.435, "b": 5.273, "c": 6.285, "beta": 105.89}, "sites": [["Sr", "2e", 0.1583, 0.25, 0.2776], ["S", "2e", 0.4237, 0.25, 0.8285], ["O", "2e", 0.7826, 0.25, 0.8745], ["O", "4f", 0.3164, 0.0212, 0.6758]], "relaxed_in": "r²SCAN", "starting_structure": "a calculated one from the Open Quantum Materials Database"}, "ground_state": {"method": "r²SCAN", "program": "dft", "energy_above_hull_meV_per_atom": 71, "magnetic_order": "none"}, "notes_on_the_results": {"notes": ["The isotopes' scattering is by Tamura's formula, with each atom's density of modes from our own sum over 33,333 wavevectors, in place of phono3py's widths.", "The four-phonon rates are our own sum of the golden rule. Beside the quartic constants, their amplitude has the cubic ones in second order, which cancel much of the quartic term where stiff bonds swing.", "Resonances, which the three-phonon rates already count, are subtracted from the four-phonon ones, and a rate that then falls below zero is set to zero.", "The direction of the lowest principal value lies 16° from c.", "The conductivity would be 56% higher without four-phonon scattering, and unchanged in the relaxation-time approximation. The rise without four-phonon scattering is more than those collisions' share suggests, partly since it rests on modes with little other scattering, which are sampled coarsely.", "Our own correction for the longest sound waves, which phono3py's mesh samples poorly, gives 9% of the conductivity.", "The grains' walls are taken to scatter every phonon. The conductivity in grains includes 0.31 W/(m K) of tunnelling, which was calculated again with the walls' scattering added to the modes' widths. The values by axis within one grain include tunnelling.", "Tunnelling isn't calculated again for the mean values without four-phonon scattering and with one isotope of each element, but is held at 0.31 W/(m K).", "By the fitted force constants, the lowest optical mode at Γ is 100 cm⁻¹, moving the atoms mostly along b, with 70% of its kinetic energy on Sr, 15% on O (14% on O2) and 15% on S; and the lowest mode of the waves that double the cell, at q = (0, 0, 1/2), is 55 cm⁻¹, moving the atoms mostly along b, with 38% of its kinetic energy on Sr, 35% on O (22% on O2 and 13% on O1) and 27% on S. A mode can be low because its atoms are heavy, so these shares needn't show which atom is held most loosely.", "At 600 K its phonons are strongly damped. Heat then also shifts their frequencies, which is left out, and can change the value by a third or more.", "A separate calculation of its harmonic spectrum, by frozen waves, found no imaginary mode at its own wavevectors."]}, "run_times": {"this_property": ["Drawing of randomly displaced supercells: 2 s on 4 vCPUs (AMD EPYC).", "r²SCAN single point, 26 runs (50 atoms): from 7 s (2×2×2 k-mesh) to 12 s (12 k-points) on 16 vCPUs (AMD EPYC), summing to 3.8 min.", "r²SCAN single point, 120 runs: from 7 s (30 atoms, 6 k-points) to 23 s (50 atoms, 6 k-points) on 4 vCPUs (AMD EPYC), summing to 29 min.", "r²SCAN DFPT permittivity and Born charges with their ground state (10 atoms, 60 k-points, further k-points of its own for the field's response): 10 s on 16 vCPUs (AMD EPYC).", "phono3py and our own script, phonon Boltzmann transport with three-phonon scattering and randomly sampled four-phonon processes, after a fit of force constants to given forces (10 atoms, 891 three-phonon q-points): 9.8 min on 16 vCPUs (AMD EPYC).", "Together these used 5.6 vCPU-hours."]}}